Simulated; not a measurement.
{"formula": "UNpO5", "space_group": "C2/c", "property": "band gap", "method": {"name": "HSE06, without phonons or spin–orbit coupling", "program": "dft", "known_error": "We have no test on such magnets, and in our tests on four magnetic dioxides of actinides HSE06 missed the measured gap by 0.3 eV on average."}, "notes": ["Whether the gap is direct is judged in the zone of the magnetic cell, which is twice as large as the crystal's primitive cell and folds its bands.", "HSE06 with spin–orbit coupling isn't set up here for magnets.", "Spin–orbit coupling, which is left out, splits a partly filled f shell, and may change this gap markedly.", "The remaining notes are on the crystal's structure and ground state.", "A partly filled 5f shell has several states in r²SCAN, and a calculation can end in one that is up to 0.1 eV per atom above the lowest, with another gap and another ranking of the magnetic orders.", "The ground state's moments on uranium and neptunium are the spins alone, without the orbital moments that spin–orbit coupling brings. The real moments on uranium and neptunium, and their order, may be quite different, or they may vanish.", "r²SCAN puts the filled 5f levels of uranium and neptunium too high and the empty ones too low, so the real gap may be much wider than r²SCAN's, as it was by 1.5 to 2 eV in our tests of three dioxides.", "The ground state's two gaps alone don't show whether spin–orbit coupling has inverted the bands.", "r²SCAN can choose the wrong magnetic order, or give one to a crystal that really has none."], "structure": {"cell": {"a": 9.272, "b": 6.674, "c": 8.052, "beta": 115.58}, "sites": [["U", "4e", 0, 0.463, 0.25], ["Np", "4a", 0, 0, 0], ["O", "4e", 0, 0.1045, 0.25], ["O", "8f", 0.0081, 0.2978, 0.9651], ["O", "8f", 0.2286, 0.4685, 0.3613]], "relaxed_in": "r²SCAN", "starting_structure": "a calculated one from the Alexandria database"}, "values": {"band_gap_eV": 2.57, "gap_type": "direct", "least_direct_gap_eV": 2.57, "band_gap_with_spin_orbit_eV": null}, "ground_state": {"method": "r²SCAN", "program": "dft", "energy_above_hull_meV_per_atom": 38, "band_gap_eV": 0.62, "band_gap_with_spin_orbit_eV": 0.37, "magnetic_order": "antiferromagnetic"}, "run_times": {"this_property": ["HSE06 single point with band energies, 2 runs (28 atoms, 24 k-points, bands at 5 k-points, spin-polarised): 8.9 to 9.2 min each on 32 vCPUs (AMD EPYC).", "PBEsol+U single point, 2 runs (28 atoms, 8 k-points, spin-polarised): 46 to 80 s each on 4 vCPUs (AMD EPYC).", "PBEsol+U search for the lowest filling of the orbitals (28 atoms, 8 k-points, spin-polarised, light settings): 7.2 min on 4 vCPUs (AMD EPYC).", "Together these used 10 vCPU-hours."]}}